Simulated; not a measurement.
{"formula": "Hf3TiS8", "space_group": "R-3m", "property": "infrared spectrum", "method": {"name": "r²SCAN+rVV10, from the harmonic vibrations at Γ and the Born charges, with the response to a field in r²SCAN", "program": "dft", "known_error": "In our tests of r²SCAN on 200 measured infrared and Raman lines of 41 crystals, half of the frequencies were within 1.6% and nine in ten within 7%, soft ones worst, but no intensity was compared with a measurement."}, "notes": ["By symmetry, the optical modes are 3A1g + 4Eg, seen in Raman spectra alone; 5A2u + 7Eu, seen in infrared spectra alone; and 2A1u + A2g, seen in neither.", "Only a few kinds of bond are examined in naming a mode's motion, so it may also stretch others.", "The lines are at their harmonic, transverse frequencies. Stability away from Γ wasn't calculated. Intensities are areas, averaged over directions and for a mole of the formula as it's written. A relative one has the largest as 100, and is null where symmetry forbids the line. Brackets give the direction of the field that is absorbed. Only the main shares of the kinetic energy are given.", "The values leave out spin–orbit coupling."], "caution": "The crystal's structure or ground state is in some doubt; see the notes after the results.", "values": {"infrared_active_lines": 12, "strongest_line_cm-1": 134, "its_intensity_km_per_mol": 6621, "total_intensity_km_per_mol": 9934, "highest_polar_longitudinal_frequency_cm-1": 345, "lines": [{"frequency_cm-1": 50, "symmetry": "Eu (⊥ c)", "relative_intensity": 4, "raman_active": false, "kinetic_energy": "Hf 88%"}, {"frequency_cm-1": 69, "symmetry": "A2u (∥ c)", "relative_intensity": 0, "raman_active": false, "kinetic_energy": "Ti 61%, Hf 24%"}, {"frequency_cm-1": 74, "symmetry": "A1u", "relative_intensity": null, "raman_active": false, "kinetic_energy": "Hf 98%"}, {"frequency_cm-1": 81, "symmetry": "Eu (⊥ c)", "relative_intensity": 16, "raman_active": false, "kinetic_energy": "Hf 77%, Ti 20%"}, {"frequency_cm-1": 134, "symmetry": "Eu (⊥ c)", "relative_intensity": 100, "raman_active": false, "kinetic_energy": "S 71%, Hf 29%"}, {"frequency_cm-1": 151, "symmetry": "A2u (∥ c)", "relative_intensity": 0, "raman_active": false, "kinetic_energy": "Hf 67%, S 33%"}, {"frequency_cm-1": 185, "symmetry": "Eu (⊥ c)", "relative_intensity": 5, "raman_active": false, "kinetic_energy": "S 48%, Ti 36%, Hf 16%"}, {"frequency_cm-1": 209, "symmetry": "Eu (⊥ c)", "relative_intensity": 16, "raman_active": false, "kinetic_energy": "S 91%", "motion": "stretches Hf–S"}, {"frequency_cm-1": 221, "symmetry": "A1u", "relative_intensity": null, "raman_active": false, "kinetic_energy": "S 98%", "motion": "stretches Hf–S"}, {"frequency_cm-1": 228, "symmetry": "Eg", "relative_intensity": null, "raman_active": true, "kinetic_energy": "S 100%", "motion": "stretches Ti–S"}, {"frequency_cm-1": 256, "symmetry": "A2u (∥ c)", "relative_intensity": 0, "raman_active": false, "kinetic_energy": "S 75%", "motion": "stretches Ti–S"}, {"frequency_cm-1": 260, "symmetry": "A2g", "relative_intensity": null, "raman_active": false, "kinetic_energy": "S 100%", "motion": "stretches Hf–S"}, {"frequency_cm-1": 264, "symmetry": "Eg", "relative_intensity": null, "raman_active": true, "kinetic_energy": "S 100%", "motion": "stretches Hf–S"}, {"frequency_cm-1": 278, "symmetry": "Eu (⊥ c)", "relative_intensity": 2, "raman_active": false, "kinetic_energy": "S 81%", "motion": "stretches Hf–S"}, {"frequency_cm-1": 280, "symmetry": "Eg", "relative_intensity": null, "raman_active": true, "kinetic_energy": "S 100%", "motion": "stretches Hf–S"}, {"frequency_cm-1": 289, "symmetry": "A1g", "relative_intensity": null, "raman_active": true, "kinetic_energy": "S 100%", "motion": "stretches Hf–S"}, {"frequency_cm-1": 317, "symmetry": "A2u (∥ c)", "relative_intensity": 0, "raman_active": false, "kinetic_energy": "S 84%, Hf 16%", "motion": "stretches Hf–S"}, {"frequency_cm-1": 318, "symmetry": "A1g", "relative_intensity": null, "raman_active": true, "kinetic_energy": "S 100%", "motion": "stretches Ti–S"}, {"frequency_cm-1": 323, "symmetry": "Eu (⊥ c)", "relative_intensity": 1, "raman_active": false, "kinetic_energy": "S 67%, Ti 19%", "motion": "stretches Hf–S and Ti–S"}, {"frequency_cm-1": 326, "symmetry": "A2u (∥ c)", "relative_intensity": 4, "raman_active": false, "kinetic_energy": "S 63%, Ti 21%, Hf 16%", "motion": "stretches Hf–S"}, {"frequency_cm-1": 343, "symmetry": "A1g", "relative_intensity": null, "raman_active": true, "kinetic_energy": "S 100%", "motion": "stretches Hf–S"}, {"frequency_cm-1": 344, "symmetry": "Eg", "relative_intensity": null, "raman_active": true, "kinetic_energy": "S 100%", "motion": "stretches Hf–S"}]}, "structure": {"cell": {"a": 7.165, "c": 17.959}, "sites": [["Hf", "9d", 0.5, 0, 0.5], ["Ti", "3b", 0, 0, 0.5], ["S", "6c", 0, 0, 0.2476], ["S", "18h", 0.1615, 0.8385, 0.579]], "relaxed_in": "r²SCAN+rVV10", "starting_structure": "a calculated one from the Alexandria database"}, "ground_state": {"method": "r²SCAN+rVV10", "program": "dft", "energy_above_hull_meV_per_atom": 21, "magnetic_order": "none"}, "notes_on_the_results": {"notes": ["The Born charges, as means over directions and each element's atoms, are 5.10 for Hf, 5.58 for Ti and −2.61 for S. A line's dipole needn't follow from the mean Born charges, since their principal values run from 1.73 to 7.50 for Hf, from 2.07 to 7.33 for Ti and from −3.89 to −0.91 for S.", "The remaining notes are on the crystal's structure and ground state.", "The crystal's relaxation began in space group C2/m with 12 atoms in the primitive cell, and ended within 0.03 Å of the higher symmetry of space group R-3m.", "At its size, the gap in r²SCAN+rVV10 is typically 20 to 40% too narrow, by our tests, and can be under half the real one."]}, "run_times": {"this_property": ["r²SCAN+rVV10 finite-difference Γ-point phonons with their ground state (12 atoms, 108 k-points): 3.6 min on 16 vCPUs (Intel Xeon).", "r²SCAN DFPT permittivity and Born charges with their ground state (12 atoms, 108 k-points, further k-points of its own for the field's response): 1.9 min on 16 vCPUs (Intel Xeon).", "Together these used 87 vCPU-minutes."]}}